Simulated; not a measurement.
{"fragment": "Al(CH3)3", "formula": "AlC3H9", "covered_by": "Al*, 24 in the cell, or 17.1 a nm²", "face": "Al₃Ti(110)", "about": "Part of a network of reactions for the thermal atomic layer deposition of Al3Ti on itself. The slab was cut from the crystal at rev-vdW-DF2's lattice (a = 3.833, c = 8.610 Å), and is 8.1 Å thick, with its lowest 57% of atoms held and Al outermost. In rev-vdW-DF2 it had the lowest surface energy of 23 endings of 9 low-index faces that aren't polar, each in its smallest cell, at chemical potentials midway between those of the film's equilibria with its two neighbouring solids. In rev-vdW-DF2's tests of this slab with Cl, CO and an adatom, a finer k-mesh than the energies' moved an energy of adsorption by up to 0.03 eV (1.9%), a wider cell (where the site was the same) by 0.007 eV (0.5%), and more held layers by 0.07 eV (4.5%), where the percentages are of those energies' mean size.", "method": "Plane-wave PAW DFT in our DFT code. rev-vdW-DF2 made the structures and vibrations, from starts that learned potentials proposed, and r²SCAN+rVV10, optB88-vdW and RPBE are single points on those structures. optB88-vdW is close kin to rev-vdW-DF2, so their agreement shows little. RPBE has no dispersion, so it binds large fragments too weakly, to the slab and to each other. A star marks what is adsorbed. Energies are electronic, with no zero-point energy unless they say so. PET-MAD ran with D3 dispersion. The slab is Al66Ti18, with its lowest 48 atoms held, in a cell of 1.40 nm² by 27.5 Å, with a dipole correction. Its k-mesh is 2×2 shifted for structures and 3×3 shifted for energies, which are extrapolated from a Gaussian smearing of 0.2 eV. Each energy had a search for lower electronic states. rev-vdW-DF2's also tested for a magnet, and the other methods have spin only where it found one. In a bond or a structure the slab's atoms are marked (s) and the layer's (l), and z is from the slab's highest atom under the layer alone. Atoms count as bonded within 1.22 times the sum of their covalent radii plus 0.1 Å, and hollows of different stacking aren't told apart. Wavenumbers are with the slab held still, so by the reduced mass the stretch of a bond to one of its atoms is too low, by up to about half where that atom is much the lighter. The layer is held still too, so the stretch of a heavy atom's bond to one of its light atoms can be several times too low. The layer serves as the surface. Its atoms stay near their places in the lowest arrangement found in which all touch the slab, and none of the slab's moves by over about 1.8 Å. Each energy is taken against that layer alone. Whatever the equation names is added to the whole layer. Whether such a layer would form, or last at a process's temperature, isn't tested here.", "the_layer_alone_in_rev-vdW-DF2": {"copies_by_their_bonds": {"Al to 1 Al": 12, "Al to 5 Al": 6, "Al to 4 Al and 1 Ti": 6}, "contacts_of_bonding_length_between_copies": {"Al–Al": 72}}, "known_errors": ["Against 9 binding energies of H, O and small molecules on Ru, Rh and Ir, derived from measurements, the mean absolute error was 0.33 eV (29% of the mean size) in rev-vdW-DF2, 0.49 (43%) in r²SCAN+rVV10, 0.33 (29%) in optB88-vdW and 0.29 (25%) in RPBE. In rev-vdW-DF2, all of them were too strong. RPBE's error is mostly that of NH₃ and two alkanes, which it binds too weakly or not at all. In rev-vdW-DF2, 7 differences between them of over 0.2 eV (0.61 on average) were 25% off, and 100% had the right sign. So rev-vdW-DF2 missed our pass mark (0.2 eV and 25%, with differences under 50% off and 85% right in sign). Trends between faces are barely tested. No measured case had a halogen, a precursor or a large ligand, or was on Mo or a compound.", "In all 26 whole reactions that were checked against tabulated enthalpies (of metal halides, carbonyls and RuO₄), all four methods put the way from the gaseous precursor to the film too far uphill, by a mean 1.6 to 1.9 eV a molecule (47% to 57% of the mean size). Their spread doesn't show this error, and how it's shared among the steps is unknown.", "That check is of clean faces. Among spectators only two values were checked, water's binding among O on Ru and CO's barrier to burning among O on Rh (with 0.44 of a layer, against the measured 0.5), and the mean absolute error was 0.18 eV (20% of the mean size) in rev-vdW-DF2, 0.33 (37%) in r²SCAN+rVV10, 0.18 (21%) in optB88-vdW and 0.27 (30%) in RPBE. These are too few for a pass.", "A lower arrangement may exist. A fragment that is no step's reactant has seldom had such a start.", "Of 161 random states and tops on covered faces, a search twice as long from another seed found one lower by over 0.1 eV for 29 (18%), by 1.12 eV at most, and only a higher one for 25. It found one for 1 of the 2 that had none.", "In 14 random cases with no spin in the narrower cells, VASP's r²SCAN+rVV10 gave the saddles' heights over their two ends within 0.008 eV of this program's on average (1.0% of their mean size), and 0.04 eV at worst."], "search": "The learned potential PET-MAD relaxed 112 starts, and then 64 changes to the lowest. The starts brought the free molecule down onto the layer, and as that could bond its centre to the surface, 48 more were docked. Another learned potential relaxed the lowest again, with more starts. DFT relaxed 5 of the proposed structures.", "reaction": "Al(CH3)3(g) → Al(CH3)3*", "its_energy_eV": {"covered": {"rev-vdW-DF2": -0.7, "r²SCAN+rVV10": -0.69, "optB88-vdW": -0.8, "RPBE": 0.11, "range": "0.91 eV, 158% of their mean size (0.11 eV without RPBE)", "signs": "differ, but only by RPBE's"}, "clean": {"rev-vdW-DF2": -0.94, "r²SCAN+rVV10": -1.12, "optB88-vdW": -0.89, "RPBE": -0.05}}, "rise_from_the_clean_face_eV": {"rev-vdW-DF2": 0.24, "r²SCAN+rVV10": 0.43, "optB88-vdW": 0.09, "RPBE": 0.16, "range": "0.34 eV, 148% of their mean size (0.34 eV without RPBE)", "signs": "agree"}, "in_rev-vdW-DF2": {"bonded": "Al to 2 Al; C to 1 Al", "bonded_on_the_clean_face": "Al to 2 Al and 1 Ti; C to 1 Al (×2)", "bonds_to_the_slab_Å": {"Al1–Al(l)": [2.71, 2.73], "C10–Al(l)": [2.17]}, "own_bonds_Å": {"Al1–C2": 1.98, "Al1–C6": 1.97, "Al1–C10": 2.2}, "bader_charge_e": -0.23, "bader_charges_e": {"Al1": 2.09, "C2": -0.7, "C6": -0.7, "C10": -0.9}, "work_function_eV": {"the_layer_alone": 4.32, "with_it": 4.21}, "wavenumbers_cm-1": "36 64 83 99 108 112 121 146 163 202 213 274 391 535 550 582 599 637 672 688 700 1168 1173 1203 1373 1387 1389 1395 1396 1405 2882 2910 2916 2923 2978 2985 2996 2998 3016", "structure_Å": "Al1 0.00 0.00 5.22; C2 -1.10 1.46 5.97; H3 -0.92 2.42 5.47; H4 -2.18 1.24 5.88; H5 -0.88 1.60 7.04; C6 0.18 -1.78 6.05; H7 -0.78 -2.31 6.08; H8 0.55 -1.70 7.08; H9 0.89 -2.43 5.49; C10 2.06 0.75 5.24; H11 2.79 0.01 5.59; H12 2.61 1.63 4.86; H13 1.57 1.17 6.14; Al(l) 1.77 0.20 3.16; Al(l) -0.96 -0.24 2.71"}, "doubts": ["Some of these results are doubtful; see the notes after them."], "notes_on_the_results": {"doubts": ["In rev-vdW-DF2 3 of 5 starts of Al(CH3)3* on the clean face didn't stay as they were. The lowest of those became Al(CH3)* + 2 CH3*, 0.27 eV below the given state, which may be short-lived."]}, "run_times": ["a search for a fragment's layers with the learned potential PET-MAD (114 atoms): 1,811 s on 16 vCPUs (AMD EPYC).", "anneals by molecular dynamics, and relaxations with a learned potential, and not DFT (108 atoms): 63 s on one shared H100.", "relaxations with a learned potential, and not DFT, 2 runs (108 to 121 atoms): 2 to 15 s each on one shared H100.", "rev-vdW-DF2 relaxation of a slab in our DFT code, 9 runs (108 to 121 atoms): 74 to 387 s each on 16 vCPUs (AMD EPYC, Intel Xeon).", "rev-vdW-DF2 single point on a slab in our DFT code, with a search for lower electronic states, 5 runs (108 to 121 atoms): 50 to 501 s each on 16 vCPUs (AMD EPYC, Intel Xeon).", "a search for a fragment's poses with the learned potential PET-MAD (121 atoms): 1,041 s on 16 vCPUs (AMD EPYC).", "r²SCAN+rVV10 single point on a slab in our DFT code, with a search for lower electronic states, 2 runs (108 to 121 atoms): 112 to 131 s each on 16 vCPUs (AMD EPYC).", "optB88-vdW single point on a slab in our DFT code, with a search for lower electronic states, 2 runs (108 to 121 atoms): 58 to 67 s each on 16 vCPUs (AMD EPYC, Intel Xeon).", "RPBE single point on a slab in our DFT code, with a search for lower electronic states, 2 runs (108 to 121 atoms): 28 to 181 s each on 16 vCPUs (AMD EPYC, Intel Xeon).", "rev-vdW-DF2 force constants of an adsorbate by finite differences in our DFT code, 3 runs (121 atoms): 481 to 886 s each on 16 vCPUs (Intel Xeon)."]}